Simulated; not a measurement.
{"formula": "ScO", "space_group": "P6_3/m", "property": "optical response and colour of a metal", "method": {"name": "r²SCAN", "program": "dft", "known_error": "In our tests on 21 metals, its reflectance near 633 nm missed the measured one by 4 percentage points in the median, but by 19 to 28 in copper, TiN and AuAl₂, and in an earlier test by 38 in VN."}, "notes": ["The spectrum is that of independent particles, without local fields or spin–orbit coupling. The free electrons' damping isn't calculated, but taken as 0.1 eV. The transitions between bands are smeared by 0.1 eV, and their lifetimes, which would smooth peaks and dips, are left out.", "A reflectance is a flat surface's at normal incidence, and the colour is that of its mirror reflection in daylight. They and ε are means over polarisations. The film is free-standing and has that mean ε, and the sunlight is AM1.5G. The sphere is far smaller than the wavelength, and a value for a range is a mean over photon energy.", "The lowest plasmon is taken as the first energy at which ε₁ rises through zero with an ε₂ under 2, or under 5 if that zero is sharp. The strongest peak of energy loss can lie far higher."], "caution": "Some of these results are doubtful; see the notes after them.", "structure": {"cell": {"a": 8.03, "c": 3.519}, "sites": [["Sc", "6h", 0.1262, 0.4406, 0.25], ["O", "6h", 0.0308, 0.6584, 0.25]], "relaxed_in": "r²SCAN", "starting_structure": "a calculated one from the Alexandria database"}, "values": {"unscreened_plasma_energy_of_free_electrons_eV": 2.04, "least_unscreened_plasma_energy_over_polarisations_eV": 0.88, "polarisation_of_plasmon_and_onset": "along c", "lowest_plasmon_eV": 2.86, "interband_onset_eV": 0.35, "width_of_clear_window_above_plasmon_eV": 0.0, "reflectance_percent": {"450 nm": 24, "550 nm": 29, "633 nm": 32, "650 nm": 34}, "permittivity_at_633_nm": {"ε1": 1.5, "ε2": 7.0}, "interband_ε2": {"0.5 eV": 3.0, "0.75 eV": 6.5, "1 eV": 7.6, "1.25 eV": 8.9, "1.5 eV": 5.1, "2 eV": 6.7, "3 eV": 2.3, "5 eV": 2.0}, "colour_CIELAB": {"L*": 62, "a*": -3, "b*": 11, "C*": 11}, "sunlight_absorbed_by_an_opaque_piece_percent": 68, "daylight_through_a_10_nm_film_percent": 56, "width_of_hyperbolic_range_eV": 0.55, "absorption_of_a_small_sphere_in_water_um2_per_um3": {"400 to 700 nm": 27, "700 to 1350 nm": 11}, "mean_interband_ε2_from_800_to_2500_nm": 6.6}, "ground_state": {"method": "r²SCAN", "program": "dft", "energy_above_hull_meV_per_atom": 115, "magnetic_order": "none"}, "notes_on_the_results": {"notes": ["The free electrons' plasma energy is 2.04 eV (0.9 across c and 3.3 along c). The plasmon is given for light polarised along c, where the crystal conducts best. That polarisation's ε₁ first rises through zero at 1.11 eV, but with an ε₂ of 4.6 that is too damped to count as a plasmon. With such a loss a zero counts only if its width is under a fifth of its energy, and this one's width is 0.61 eV. The lowest zero that is sharp, or has little loss, is the plasmon at 2.86 eV. By axis, the lowest plasmons are: none under 8 eV (a zero at 0.27 eV is too damped) across c and 2.86 eV (a zero at 1.11 eV is too damped) along c.", "Up to 8 eV, the mean ε₂ of the transitions between bands has local peaks of 8.9 at 1.2 eV, 9.0 at 1.8 eV, 3.1 at 3.3 eV and 2.7 at 4.6 eV. For light polarised along c, the ε₂ of the transitions between bands first reaches 1 at 0.35 eV. It is over 1 at the plasmon, so no clear window, in which it would stay under 1, opens there.", "At 633 nm, depending on the polarisation, it reflects 35% across c and 26% along c, a contrast of 9 points.", "Between 0.5 and 5 eV, a small sphere of it in water absorbs with its most prominent peak at 2.68 eV, where its cross-section for each volume is 43 μm² per μm³ and ε is −1.4 + 3.3i for the polarisation that absorbs most. The sphere's plasmon needs ε₁ near −3.5 and a small ε₂.", "From 0.33 eV to 0.88 eV the crystal is hyperbolic: ε₁ is negative for one polarisation and positive for another, and in both larger in size than ε₂. The loss matters least at 0.46 eV, where ε is 11 + 3.6i across c and −41 + 13i along c. Its lower end is set by the positive ε₁, and just beyond it ε is 4.2 + 4.4i across c. Its upper end is set by the positive ε₁, and just beyond it ε is 10 + 10i across c.", "Its free electrons move almost only along one direction. Such a metal often opens a gap by a Peierls distortion, which needs a larger cell or less symmetry than the relaxation allows.", "The remaining notes are on the crystal's structure and ground state.", "Another structure of this formula, one from the Materials Project in space group Fm-3m, lies 17 meV per atom below the crystal."]}, "run_times": {"this_property": ["r²SCAN single point with independent-particle optics (12 atoms, 432 k-points, 141 bands, k·p interpolation between the k-points): 85 s on 4 vCPUs (Intel Xeon)."]}}